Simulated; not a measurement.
{"title": "On InF₃(01-12), one In atom takes 1 CH₃CN", "sort": "ligand addition", "process": "A model of a step in thermal atomic layer etching. Materials and reagents are varied systematically, so this pair needn't be a known or workable etch.", "surface": "InF₃(01-12). The reacting atom is one of the top In atoms, chosen for its low coordination. It starts with 6 F as neighbours, of which no F is terminal.", "notation": "Each energy is that of its equation's right side less the left, so it's negative where energy is released. What isn't in square brackets is a gas.", "series": [{"series": "On fluorides and fluorinated surfaces, a metal atom takes 1 CH₃CN", "what_changes": "the surface", "here": "InF₃(01-12)"}, {"series": "On InF₃(01-12), one In atom takes 1 of a neutral base", "what_changes": "the ligand", "here": "CH₃CN"}, {"series": "On InF₃(01-12), one In atom takes one CH₃CN after another", "what_changes": "their number", "here": 1}], "method": {"slab": "The slab was cut from the crystal, at r²SCAN+rVV10's lattice, as a stoichiometric and nonpolar one whose ending the learned potential PET-MAD chose. Both its sides were relaxed in r²SCAN+rVV10 before its lowest atoms were held. As it relaxed, the face rebuilt itself, so that its top octahedra share edges in pairs, and none has a terminal F. For this record DFT relaxed all but the 24 held atoms of the slab's 96 (In₂₄F₇₂), in a periodic cell of 11.46 by 11.74 Å at 61° (1.17 nm²) that is 30 Å high.", "dft": "Plane-wave PAW DFT in our DFT code, with a cutoff of 570 eV (around which the plane waves fade out), the Γ point alone, Gaussian smearing of 0.02 eV and a dipole correction. Each gas is one molecule in a box, at the same cutoff. Structures were converged on r²SCAN+rVV10's own forces, to 0.03 eV/Å unless a doubt says otherwise, by our optimiser, in which a learned potential only chooses the next point. Each energy is then a single point with a search for lower electronic states, magnetic ones included. The values in HSE06-D3(BJ), rev-vdW-DF2, RPBE and ωB97M-V are such single points on r²SCAN+rVV10's structures, and not those methods' own minima or saddles. RPBE has no dispersion term, so can put a state that dispersion binds, as it does a large adsorbed molecule, far too high.", "search": "Each changed surface was searched with the potential PET-MAD-S 1.6, learned from r²SCAN without spin, with D3(BJ) added, in 192 to 480 relaxations from random starts, short hot dynamics, ligands placed anew and hops of anions. Only forms in which every ligand is whole and bonded to the reacting atom, and no other metal atom has moved by over 1.6 Å, were counted. Those counts include a deeper search, from new starts and with more moves of anions, for the surface without its In atom and 3 F. The vacancy was also searched without the limit on moves, which found nothing over 0.1 eV below the given form. More starts were then made from these states' forms and their relatives' (with other ligands, or more or fewer, on this slab or a like one), and most were first relaxed and ranked with a second learned potential. Such a start led DFT to the given form of [the surface without its In atom and 3 F]. This record's counts and times leave out that ranking, and the starts that weren't kept. Molecules' shapes and spins were searched with the learned potential OrbMol-v2. DFT relaxed the lowest one or few of each, and its own lowest is given. A lower form may exist.", "crystal": "The bulk crystal is InF₃ in the space group R-3c, relaxed in r²SCAN+rVV10, with a 5×5×5 mesh of k-points."}, "known_errors": ["This sort of step hasn't been checked against measurements on surfaces.", "A search with twice the effort and another seed led DFT to a form of one of the changed surfaces over 0.1 eV lower in 11 of 46 repeated cases (by up to 1.33 eV). Those repeats were made without any deeper search. On halides, slabs with 1.5 to 2.1 times the atoms changed 12 cases' energies by 0.076 eV on average (2.1% of their mean size), and by at most 0.22. VASP, on the same structures and where it found the same total moments, changed 26 cases' energies by 0.035 eV on average (1.3% of their mean size), and by at most 0.18. A finer k-mesh changed 24 cases' energies by 0.007 eV on average (0.2% of their mean size), and by at most 0.08.", "With two or more ligands on the atom, one search alone can miss a far lower form. ", "Molecules and crystals passed our check of the changes between like cases, against measured or tabulated enthalpies, which include the vibrations that these energies lack. r²SCAN+rVV10's mean errors, with their shares of the enthalpies' mean size, were 0.17 eV (5%) for 19 sublimations of halides, 0.10 eV (9%) for 13 gaseous dimers and adducts, 0.31 eV (33%) for 9 gas reactions that each exchange two to four F for Cl (half of it from InF₃ alone) and 0.33 eV (35%) for 4 reactions that form gaseous acetylacetonates. In the first two groups its values mostly lie above the enthalpies. On r²SCAN+rVV10's structures the four shares were 4, 8, 50 and 52% in HSE06-D3(BJ); 11, 10, 39 and 46% in rev-vdW-DF2; 43, 42, 41 and 53% in RPBE; 4, 5, 35 and 24% in ωB97M-V.", "Energies are electronic ones, extrapolated to no smearing, with no zero-point, thermal or entropy terms and no spin–orbit coupling. They hold for this slab and coverage, and the slab's size wasn't varied for this case.", "These are differences between minima. No barrier was calculated, nor any decomposition of the ligands, and each gas is the one written molecule, though some would condense or form larger ones."], "values": [{"quantity": "energy to take up the last ligand", "definition": "[the starting surface] + CH₃CN → [the surface with 1 CH₃CN on its In atom]", "eV": {"r²SCAN+rVV10": -0.88, "HSE06-D3(BJ)": -0.83, "rev-vdW-DF2": -0.8, "RPBE": -0.31, "ωB97M-V": -0.82}, "agreement": "The 4 methods with dispersion agree on the sign, and span 0.08 eV, or 9% of r²SCAN+rVV10's value. RPBE, without dispersion, has the same sign as r²SCAN+rVV10."}, {"quantity": "energy for the atom to leave with its ligands", "definition": "[the surface with 1 CH₃CN on its In atom] → [the surface without its In atom and 3 F] + InF₃(CH₃CN)", "eV": {"r²SCAN+rVV10": 4.54, "HSE06-D3(BJ)": 4.11, "rev-vdW-DF2": 3.61, "RPBE": 1.97, "ωB97M-V": 4.34}, "agreement": "The 4 methods with dispersion agree on the sign, and span 0.93 eV, or 20% of r²SCAN+rVV10's value. RPBE, without dispersion, has the same sign as r²SCAN+rVV10."}, {"quantity": "energy for the atom to leave as its plain halide", "definition": "[the starting surface] → [the surface without its In atom and 3 F] + InF₃", "eV": {"r²SCAN+rVV10": 4.86, "HSE06-D3(BJ)": 4.41, "rev-vdW-DF2": 3.85, "RPBE": 2.49, "ωB97M-V": 4.68}, "agreement": "The 4 methods with dispersion agree on the sign, and span 1.01 eV, or 21% of r²SCAN+rVV10's value. RPBE, without dispersion, has the same sign as r²SCAN+rVV10."}, {"quantity": "energy of the whole removal from this site", "definition": "[the starting surface] + CH₃CN → [the surface without its In atom and 3 F] + InF₃(CH₃CN)", "eV": {"r²SCAN+rVV10": 3.67, "HSE06-D3(BJ)": 3.27, "rev-vdW-DF2": 2.81, "RPBE": 1.66, "ωB97M-V": 3.52}, "agreement": "The 4 methods with dispersion agree on the sign, and span 0.86 eV, or 23% of r²SCAN+rVV10's value. RPBE, without dispersion, has the same sign as r²SCAN+rVV10."}, {"quantity": "energy of the whole removal from the bulk crystal", "definition": "[one In atom's share of the bulk crystal] + CH₃CN → InF₃(CH₃CN)", "eV": {"r²SCAN+rVV10": 2.48, "HSE06-D3(BJ)": 2.19, "rev-vdW-DF2": 1.9, "RPBE": 1.11, "ωB97M-V": 2.35}, "agreement": "The 4 methods with dispersion agree on the sign, and span 0.58 eV, or 23% of r²SCAN+rVV10's value. RPBE, without dispersion, has the same sign as r²SCAN+rVV10."}], "notes": ["With 1 CH₃CN, 1 of the surface's own F has gone to a new site, and that state's energy includes this, on which the methods can differ much."], "states": {"about": "All of these are r²SCAN+rVV10's, unless a key names another method. An atom's number is its place in the cell, and a bonded neighbour is any atom within about 1.3 times the sum of the covalent radii. A slab's gap and edges are those of the whole thin slab at its k-points, surface states and underside included, so they aren't the material's own. Where a molecule has no bound empty level, its LUMO is a state of its box. The dipole is the whole cell's, and is positive where its positive end is on top. Numbers differ from state to state. Positions are those of the reacting atom, its ligands and their bonded neighbours, or of the atoms around a vacancy, with the vacuum along +z.", "each": [{"state": "the starting surface", "formula": "In₂₄F₇₂", "bonded_neighbours_Å": {"In22": "F41 2.08, F42 2.08, F74 2.09, F86 2.09, F88 2.10, F91 2.13"}, "bonds_that_tie_it_to_the_surface_Å": {"In22": [2.08, 2.08, 2.09, 2.09, 2.1, 2.13]}, "bader_charges_e": {"In22": 2.23}, "gap_eV": {"r²SCAN+rVV10": 4.75, "HSE06-D3(BJ)": 6.19}, "band_edges_from_the_vacuum_eV": {"r²SCAN+rVV10": {"highest_filled": -9.62, "lowest_empty": -4.87}, "HSE06-D3(BJ)": {"highest_filled": -10.73, "lowest_empty": -4.55}}, "dipole_e_Å": -0.01, "positions_Å": "In22 2.01 -0.08 14.93; F41 0.46 1.10 15.64; F42 1.37 0.62 13.08; F74 3.32 1.38 15.64; F86 3.42 -1.03 13.72; F88 0.45 -1.48 14.90; F91 3.22 -1.28 16.20"}, {"state": "the surface with 1 CH₃CN on its In atom", "formula": "In₂₄C₂H₃NF₇₂", "other_starts_relaxed_by_dft_lie_higher_by_eV": [0.0, 0.14, 0.18], "bonded_neighbours_Å": {"In22": "F91 2.05, F41 2.06, F42 2.06, F88 2.11, F74 2.11, N97 2.19"}, "bonds_that_tie_it_to_the_surface_Å": {"In22": [2.05, 2.06, 2.06, 2.11, 2.11]}, "ligands'_bonds_to_metal_atoms_Å": ["CH₃CN: N97–In22 2.19"], "rise_from_its_starting_place_Å": 0.05, "bader_charges_e": {"In22": 2.22, "N97": -1.4, "sum over the ligands": 0.12}, "gap_eV": {"r²SCAN+rVV10": 3.97, "HSE06-D3(BJ)": 5.36}, "band_edges_from_the_vacuum_eV": {"r²SCAN+rVV10": {"highest_filled": -7.86, "lowest_empty": -3.89}, "HSE06-D3(BJ)": {"highest_filled": -8.94, "lowest_empty": -3.57}}, "dipole_e_Å": 0.59, "positions_Å": "In22 1.81 -0.02 14.98; F41 0.13 1.01 15.59; F42 1.46 0.67 13.07; F74 3.23 1.42 15.59; F88 0.39 -1.53 14.62; F91 3.42 -1.06 14.28; N97 1.93 -0.89 16.99; C98 2.32 -1.63 17.77; C99 2.75 -2.54 18.79; H100 1.93 -2.72 19.49; H101 3.05 -3.47 18.31; H102 3.62 -2.13 19.30"}, {"state": "CH₃CN", "formula": "C₂H₃N", "bader_charges_e": {"N1": -1.26}}, {"state": "the surface without its In atom and 3 F", "formula": "In₂₃F₆₉", "other_starts_relaxed_by_dft_lie_higher_by_eV": [0.22, 0.49, 0.71, 0.75], "bonded_neighbours_Å": {"F41": "In21 2.05, In8 2.10", "In21": "F40 1.93, F34 2.05, F41 2.05, F81 2.09, F69 2.09", "F40": "In21 1.93", "F84": "In9 2.07, In23 2.17", "F72": "In20 2.10, In17 2.14", "In23": "F59 2.07, F75 2.09, F68 2.10, F87 2.10, F74 2.15, F84 2.17", "F87": "In23 2.10, In9 2.14", "In9": "F84 2.07, F77 2.09, F82 2.10, F88 2.10, F43 2.10, F87 2.14"}, "gap_eV": {"r²SCAN+rVV10": 3.93, "HSE06-D3(BJ)": 5.39}, "dipole_e_Å": -0.36, "positions_Å": "In9 -5.19 -0.58 14.92; In21 -0.12 1.24 14.42; In23 -7.16 -3.26 14.96; F40 -0.06 1.31 16.34; F41 1.30 0.51 13.12; F72 3.00 3.24 15.85; F84 -6.94 -1.30 14.07; F87 -6.02 -2.05 16.24"}, {"state": "InF₃(CH₃CN)", "formula": "InC₂H₃NF₃", "bonded_neighbours_Å": {"In1": "F3 1.94, F2 1.95, F4 1.95, N5 2.26"}, "bader_charges_e": {"In1": 2.07, "F2": -0.73, "F3": -0.72, "F4": -0.73, "N5": -1.36}, "homo_lumo_gap_eV": {"r²SCAN+rVV10": 6.16, "HSE06-D3(BJ)": 7.57}, "positions_Å": "In1 8.70 10.65 6.21; F2 7.31 10.58 4.84; F3 8.96 12.33 7.15; F4 10.24 9.49 5.98; N5 7.66 9.47 7.83; C6 7.18 8.83 8.65; C7 6.57 8.02 9.67; H8 5.56 7.74 9.36; H9 6.51 8.59 10.60; H10 7.16 7.12 9.83"}, {"state": "InF₃", "formula": "InF₃", "bonded_neighbours_Å": {"In1": "F4 1.92, F3 1.92, F2 1.92"}, "bader_charges_e": {"In1": 2.05, "F4": -0.68}}]}, "run_times": ["r²SCAN+rVV10 relaxation in our DFT code, with the learned potential PET-MAD choosing the steps, 15 runs (92 to 102 atoms): 27 to 133 s each on 16 vCPUs (AMD EPYC, AMD EPYC 9755, Intel Xeon).", "r²SCAN+rVV10 single point in our DFT code, with a search for lower electronic states, 15 runs (92 to 102 atoms): 34 to 126 s each on 16 vCPUs (AMD EPYC, AMD EPYC 9755, Intel Xeon 6975P-C, Intel Xeon Platinum 8488C).", "search for low forms with the learned potential PET-MAD and D3(BJ), 5 runs (92 to 102 atoms): 1,070 to 2,732 s each on 16 vCPUs (AMD EPYC, Intel Xeon).", "search for low forms with the learned potential PET-MAD and D3(BJ) (96 atoms): 1,426 s on 32 vCPUs (AMD EPYC).", "rev-vdW-DF2 single point in our DFT code, with a search for lower electronic states, 4 runs (92 to 102 atoms): 29 to 76 s each on 16 vCPUs (AMD EPYC, AMD EPYC 9755).", "RPBE single point in our DFT code, with a search for lower electronic states, 4 runs (92 to 102 atoms): 19 to 54 s each on 16 vCPUs (AMD EPYC, AMD EPYC 9755).", "HSE06-D3(BJ) single point in our DFT code, with a search for lower electronic states, 2 runs (92 to 96 atoms): 15 s each on one H200.", "ωB97M-V single point in our DFT code, with a search for lower electronic states, 2 runs (92 to 96 atoms): 20 to 52 s each on one H200.", "HSE06-D3(BJ) single point in our DFT code, with a search for lower electronic states, 2 runs (92 to 102 atoms): 12 to 15 s each on one H100.", "ωB97M-V single point in our DFT code, with a search for lower electronic states, 2 runs (92 to 102 atoms): 25 to 29 s each on one H100.", "search for a molecule's low forms with the learned potential OrbMol-v2, 3 runs (4 to 10 atoms): 13 to 20 s each on 8 vCPUs (AMD EPYC).", "r²SCAN+rVV10 relaxation of a molecule in our DFT code, with the learned potential OrbMol-v2 choosing the steps, 3 runs (4 to 10 atoms): 18 to 73 s each on 16 vCPUs (AMD EPYC).", "r²SCAN+rVV10 single point of a molecule in our DFT code, with a search for lower electronic states, 3 runs (4 to 10 atoms): 34 to 69 s each on 8 vCPUs (AMD EPYC, Intel Xeon).", "rev-vdW-DF2 single point of a molecule in our DFT code, with a search for lower electronic states, 3 runs (4 to 10 atoms): 21 to 130 s each on 8 vCPUs (AMD EPYC, Intel Xeon).", "RPBE single point of a molecule in our DFT code, with a search for lower electronic states, 3 runs (4 to 10 atoms): 11 to 80 s each on 8 vCPUs (AMD EPYC, Intel Xeon).", "HSE06-D3(BJ) single point of a molecule in our DFT code, with a search for lower electronic states, 2 runs (4 to 6 atoms): 23 to 26 s each on 8 vCPUs (AMD EPYC).", "a run of our DFT code that needed more memory (6 atoms): 226 s on 8 vCPUs (Intel Xeon).", "ωB97M-V single point of a molecule in our DFT code, with a search for lower electronic states (6 atoms): 77 s on 16 vCPUs (AMD EPYC).", "HSE06-D3(BJ) single point of a molecule in our DFT code, with a search for lower electronic states (10 atoms): 10 s on one H100.", "ωB97M-V single point of a molecule in our DFT code, with a search for lower electronic states (10 atoms): 17 s on one H100.", "ωB97M-V single point of a molecule in our DFT code, with a search for lower electronic states (4 atoms): 58 s on 8 vCPUs (AMD EPYC).", "r²SCAN+rVV10 single point of the bulk crystal in our DFT code, with a search for lower electronic states (8 atoms): 4 s on 16 vCPUs (AMD EPYC).", "rev-vdW-DF2 single point of the bulk crystal in our DFT code, with a search for lower electronic states (8 atoms): 5 s on 16 vCPUs (AMD EPYC).", "RPBE single point of the bulk crystal in our DFT code, with a search for lower electronic states (8 atoms): 4 s on 16 vCPUs (AMD EPYC).", "HSE06-D3(BJ) single point of the bulk crystal in our DFT code, with a search for lower electronic states (8 atoms): 83 s on 16 vCPUs (AMD EPYC).", "ωB97M-V single point of the bulk crystal in our DFT code, with a search for lower electronic states (8 atoms): 22 s on one H200."]}